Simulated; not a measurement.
{"formula": "TiCoBi", "space_group": "F-43m", "property": "Seebeck coefficient against doping and temperature", "of": {"carriers": "holes"}, "method": {"name": "Boltzmann equation at a constant relaxation time, on HSE06's bands with spin–orbit coupling", "program": "The DFT code and BoltzTraP2 26.3.1", "known_error": "In our tests on 16 doped crystals with gaps under 1 eV in r²SCAN, it missed 66 measured coefficients by 20 μV/K in the median, and nine in ten by under 70. Our tests had bands that were fitted to HSE06's levels at fewer k-points."}, "notes": ["In an intermetallic compound of a transition metal, HSE06 can make the gap far too wide.", "Each mass is that of one parabolic band with as many holes and the same conductivity or Seebeck coefficient. Those are of the holes alone, and count the undoped crystal's own among them.", "While one sign of carrier conducts, the coefficient depends on how the relaxation time changes with energy, and not on its length. The second set of values has scattering in proportion to the density of states, which in doped crystals missed measurements by more, nearly always falling short, and sometimes had the wrong sign.", "Doping only moves the Fermi level in the static crystal's bands, which is crude at 10²¹ per cm³. Phonon drag and polarons are left out, and whether the crystal can be so doped or so heated isn't calculated.", "The remaining notes are on the crystal's structure and ground state.", "r²SCAN puts the magnetic metals Cr, Fe and Co too low in energy beside many of their compounds, so one that has been made can seem unstable, most of all where that element is among its competing phases."], "caution": "Some of these results are doubtful; see the notes after them.", "structure": {"cell": {"a": 5.987}, "sites": [["Ti", "4a", 0, 0, 0], ["Co", "4c", 0.25, 0.25, 0.25], ["Bi", "4b", 0.5, 0.5, 0.5]], "relaxed_in": "r²SCAN", "starting_structure": "a calculated one, made by putting other elements into a structure from the Materials Project or the Crystallography Open Database and relaxing it with the learned potential PET-OMat"}, "values": {"net_doping_per_cm3": [1e+18, 1e+19, 1e+20, 1e+21], "seebeck_coefficient_microvolt_per_K": {"300 K": [591, 394, 206, 68], "600 K": [692, 494, 300, 134], "900 K": [536, 560, 367, 191]}, "seebeck_coefficient_with_scattering_by_density_of_states_microvolt_per_K": {"300 K": [532, 336, 155, 32], "600 K": [626, 428, 235, 69], "900 K": [510, 479, 286, 107]}, "conductivity_over_relaxation_time_1e18_per_ohm_m_s": {"300 K": [0.024, 0.24, 2.4, 23], "600 K": [0.024, 0.24, 2.4, 22], "900 K": [0.03, 0.22, 2.2, 21]}, "undoped_seebeck_coefficient_microvolt_per_K": {"600 K": 77, "900 K": 30}, "undoped_seebeck_coefficient_with_scattering_by_density_of_states_microvolt_per_K": {"600 K": 268, "900 K": 108}, "undoped_conductivity_over_relaxation_time_1e18_per_ohm_m_s": {"600 K": 0.00031, "900 K": 0.02}, "undoped_carriers_of_each_sign_per_cm3": {"600 K": 7000000000000000.0, "900 K": 4.7e+17}, "fermi_level_below_the_valence_band_top_eV": {"300 K": [-0.11, -0.05, 0.02, 0.16], "600 K": [-0.28, -0.16, -0.03, 0.14], "900 K": [-0.46, -0.3, -0.11, 0.1]}, "conductivity_mass_in_electron_masses": {"300 K": [1.2, 1.2, 1.2, 1.2], "600 K": [1.2, 1.2, 1.2, 1.3], "900 K": [1.3, 1.3, 1.3, 1.4]}, "seebeck_mass_in_electron_masses": {"300 K": [2.1, 2.1, 2.2, 2.3], "600 K": [2.3, 2.3, 2.4, 2.6], "900 K": [2.7, 2.7, 2.7, 3.0]}, "highest_power_factor_over_relaxation_time_1e10_W_per_m_K2_s": {"300 K": 12, "600 K": 40, "900 K": 75}, "doping_at_that_power_factor_per_cm3": {"300 K": 4e+20, "600 K": 1e+21, "900 K": 1e+21}, "seebeck_coefficient_at_that_power_factor_microvolt_per_K": {"300 K": 118, "600 K": 134, "900 K": 191}, "gap_of_these_bands_eV": 1.1}, "ground_state": {"method": "r²SCAN", "program": "dft", "energy_above_hull_meV_per_atom": 1, "magnetic_order": "none"}, "notes_on_the_results": {"notes": ["HSE06's levels were calculated at every k-point. A rough fit to them, from r²SCAN's bands, served only to choose the first of those k-points.", "The bands have a gap of 1.10 eV, against a gap of 0.98 eV in r²SCAN with spin–orbit coupling.", "Within 0.3 eV of their top, the valence bands have maxima at Γ (one valley, shared by 2 bands) and at Γ (one valley, 0.19 eV lower).", "The sums count the calculated bands' states within 1.2 eV of the band edges, with BoltzTraP2's limit on the Fermi function's argument (fd._FD_XMAX) set to 60. For the second set, our script finds the mean squared velocity at each energy in bins of 0.005 meV, on up to eight randomly shifted k-meshes.", "BoltzTraP2 interpolated the bands from 144 k-points that symmetry leaves distinct, and misses further points near the edges by about 2 meV. As a check, the sums were repeated with those further points in the interpolation, with other random shifts. That changes the given tables of Seebeck coefficients and conductivities by 2% or less, with a coefficient's size taken as at least 86 μV/K and at most 500.", "The undoped crystal's own electrons and holes change the coefficient by 10 μV/K or more up to 10¹⁸ per cm³ at 900 K, and the second set's often at heavier doping and lower temperature too. Those values hang on the gap, and on giving electrons and holes the same relaxation time.", "The undoped values hang on the gap, and the coefficient above all on the assumption that electrons and holes have the same relaxation time. At 600 K they hold only for a perfect crystal, since a real one's defects can outnumber so few carriers. At 300 K so few carriers cross the gap that they aren't given.", "The highest power factor is sought among the dopings of 10¹⁷ to 10²¹ per cm³ that give the coefficient the carriers' own sign, and leave the Fermi level within 0.5 eV of the gap. At 600 and 900 K it is still rising at one of those limits.", "The remaining notes are on the crystal's structure and ground state.", "Spin–orbit coupling narrows the gap in r²SCAN little, if at all. In our tests on such compounds of Pb, Bi or Po, that gap was typically 20 to 30% narrower than HSE06's, which may itself be too wide."]}, "run_times": {"this_property": ["r²SCAN+SOC single point with band energies, 6 runs (3 atoms, 6×6×6 k-mesh): from 8 s (bands at 4 k-points) to 37 s (bands at 112 k-points) on 4 vCPUs (Intel Xeon), summing to 1.9 min.", "Gaussian-process model of a hybrid's correction to the bands, 3 runs: 1 to 2 s each on 4 vCPUs (AMD EPYC), summing to 5 s.", "HSE06+SOC single point with band energies, 2 runs (3 atoms, 5×5×5 k-mesh, light settings): 37 s (bands at 28 k-points) and 56 s (bands at 20 k-points) on 16 vCPUs (Intel Xeon).", "HSE06+SOC single point with band energies, 2 runs (3 atoms, 5×5×5 k-mesh, light settings): 58 s (bands at 2 k-points) and 8.3 min (bands at 182 k-points) on 16 vCPUs (Intel Xeon).", "BoltzTraP2, band interpolation and Boltzmann transport, 2 runs (3 atoms, 12 bands): 28 s (144 irreducible k-points) and 31 s (184 irreducible k-points) on 4 vCPUs (AMD EPYC).", "BoltzTraP2, band interpolation and search for valleys (3 atoms, 12 bands, 144 irreducible k-points): 4 s on 4 vCPUs (AMD EPYC).", "Together these used 3.1 vCPU-hours."]}}